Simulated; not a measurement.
{"molecule": "AlH(NH2)2", "what": "The cross section and rate for the ionisation of diamidohydridoaluminium by electrons, with its polarisability, in the gas", "formula": "H5AlN2", "ligands": {"NH2": "amido"}, "about": "Each species is calculated as one molecule in vacuum, in its lowest form found. Molecules are chosen to fill series, and some have never been made.", "series": ["The ions of MH(NH2)2, in the gas", "The ions of Al(NH2)2X, in the gas", "The ions of AlHX2, in the gas", "The ions of AlH₃₋ₙ(NH2)ₙ, in the gas", "The ions of AlH(NH2)ₙ, in the gas"], "method": {"structure": "The lowest form found of the neutral, a singlet, from starts that the learned potential OrbMol-v2 proposed. It was relaxed in ωB97X-D3(BJ), in PySCF.", "cross_section": "The binary-encounter-Bethe (BEB) model of Kim and Rudd (Phys. Rev. A 50, 3954), a formula with no fitted constant, on the binding and kinetic energies of Hartree–Fock orbitals from PySCF 2.15.1. Those are in def2-TZVP. The level with the largest share (100%) of the orbital that ωB97X-D3(BJ)'s ion lacks is moved to ωB97M-V's vertical ionisation energy, as is any that lies above that, and the others keep Hartree–Fock's energies, which are often too deep. The rates depend strongly on those levels, so they're rougher than the peak. It's the total over all the ions that a collision gives, but leaves out excitation followed by autoionisation. Orbitals of like energies are listed together. Atoms beyond Ne have that basis uncontracted, and SBKJC core potentials, after Huo and Kim (Chem. Phys. Lett. 319, 576). Ionisation from those cores is left out.", "on_G₀W₀'s_levels": "The same sum, on ωB97X-D3(BJ)'s orbitals in that basis, with their binding energies from PySCF's G₀W₀ (density-fitted, by analytic continuation), and with no level moved. Each estimates a band of the photoelectron spectrum, without spin–orbit coupling, though beyond about 20 eV a real band often breaks up into satellites. Levels that DFT puts deeper than 40 eV only keep DFT's energies, and are marked so. A level's make-up is Löwdin's, in the free atoms' orbitals.", "dipole_and_polarisability": "ωB97M-V without its VV10 term, in PySCF, with all electrons in x2c-TZVPPall and diffuse functions. The polarisability is the electronic part alone, from the dipole in small static fields."}, "checks_against_measurements": ["On 13 measured peak cross sections of main-group molecules (etchants, CO2 and halides of Si, Ga, Ge and Sn), BEB on Hartree–Fock's levels is off by a mean of 1.54 Å² (20.6%), and it misses the limits that were set beforehand (20% in values, 50% in their differences, and 85% of those with the right sign). Its mean signed error is -9.8%, and its largest is 3.71 Å². Its differences between related molecules are 38% off, and 10 of the 11 that are clearly not zero have the right sign. On those 13, BEB on G₀W₀'s levels is off by 22.7%, and misses the limits too. On 7 more (alcohols, oxides of nitrogen and C2H2), which are too few to judge, the two are off by 12.5% and 20.6%, or 16.1% and 19.5% with a rough value for SiMe4.", "The rates, and the cross sections away from the peak, aren't checked.", "On 240 measured photoelectron bands up to 20 eV, of 50 small closed-shell molecules with no metal (matched in order), G₀W₀ is off by a mean of 0.24 eV (1.6%) and at most 1.0 eV, which passes the limit of 3% that was set beforehand. On 58 measured first bands of closed shells, many with heavy atoms, G₀W₀ is off by a mean of 0.15 eV (1.3%) and at most 0.5 eV, which passes the limit of 3% that was set beforehand. Radicals' aren't checked.", "On 16 measured polarisabilities (of hydrides, halides, three metallocenes and OsO4), ωB97M-V is off by a mean of 0.31 Å³ (3.6%), which passes the limit of 6% that was set beforehand, as do its trends. It had no case like this one, so this counts as unchecked."], "vertical_ionisation_energy_eV": {"ωB97M-V": 9.46, "PBE0-D3(BJ)": 9.09, "r²SCAN-D4": 8.89, "B2GP-PLYP-D3(BJ)": 9.38, "CCSD(T)": 9.57}, "Hartree–Fock_orbitals_[binding_eV,kinetic_eV,electrons]": [[10.3, 39.7, 2, "moved to the ionisation energy"], [11.1, 35.2, 2], [12.1, 16.7, 2], [14.5, 39.9, 2], [16.5, 29.4, 2], [17.2, 34.6, 4], [29.9, 48.9, 4], [422.2, 601.8, 4]], "BEB_cross_section_Å²": {"10 eV": 0.0696, "12 eV": 0.43, "15 eV": 1.45, "20 eV": 3.34, "30 eV": 5.98, "50 eV": 8.06, "70 eV": 8.45, "100 eV": 8.15, "200 eV": 6.39, "500 eV": 3.71, "1000 eV": 2.24}, "its_peak": {"eV": 71, "Å²": 8.45}, "BEB_rate_coefficient_for_Maxwellian_electrons_m³_per_s": {"kT = 2 eV": {"value": 2.5e-16, "with_the_methods'_highest_and_lowest_ionisation_energies": [2.4e-16, 3.1e-16]}, "kT = 3 eV": {"value": 1.9e-15, "with_the_methods'_highest_and_lowest_ionisation_energies": [1.9e-15, 2.2e-15]}, "kT = 5 eV": {"value": 1.2e-14, "with_the_methods'_highest_and_lowest_ionisation_energies": [1.2e-14, 1.3e-14]}, "kT = 10 eV": {"value": 6.1e-14, "with_the_methods'_highest_and_lowest_ionisation_energies": [6.1e-14, 6.4e-14]}}, "on_G₀W₀'s_levels": {"G₀W₀_levels_[binding_eV,kinetic_eV,electrons,make-up]": [[9.6, 40.9, 2, "99% N 2p"], [10.4, 35.1, 2, "85% N 2p"], [11.7, 18.3, 2, "58% H 1s"], [13.6, 41.1, 2, "78% N 2p"], [15.5, 28.3, 2, "64% N 2p, 21% Al 3s"], [16.4, 35.3, 4, "65% N 2p, 32% H 1s"], [26.1, 49.7, 4, "62% N 2s, 28% H 1s"], [391.0, 601.4, 4, "100% N 1s", "DFT's"]], "BEB_cross_section_Å²": {"10 eV": 0.0463, "12 eV": 0.525, "15 eV": 1.65, "20 eV": 3.75, "30 eV": 6.56, "50 eV": 8.71, "70 eV": 9.08, "100 eV": 8.72, "200 eV": 6.81, "500 eV": 3.94, "1000 eV": 2.38}, "its_peak": {"eV": 70, "Å²": 9.08}, "BEB_rate_coefficient_for_Maxwellian_electrons_m³_per_s": {"kT = 2 eV": 2.8e-16, "kT = 3 eV": 2.2e-15, "kT = 5 eV": 1.4e-14, "kT = 10 eV": 6.7e-14}, "agreement": "Its first level, at 9.62 eV, is 2% above ωB97M-V's vertical ionisation energy. Its peak is 7% above that on Hartree–Fock's levels, and its rate at kT = 3 eV is 13% above theirs."}, "in_ωB97M-V": {"dipole_moment_D": 1.1, "mean_polarisability_Å³": 6.86}, "atoms_in_ωB97X-D3(BJ)_Å": "Al 0.000 0.000 0.000; H -0.284 -1.354 -0.759; N 1.458 0.935 -0.378; H 1.732 1.807 0.044; H 2.139 0.654 -1.065; N -1.138 0.579 1.230; H -1.051 1.423 1.772; H -1.981 0.090 1.485", "run_times": ["ωB97X-D3(BJ) relaxations of a neutral species, with its vibrations, and its single points in four functionals and with spin–orbit coupling, and its ions at that structure, its Hartree–Fock orbitals and its dipole in small fields, in PySCF (8 atoms): 172 s on 4 vCPUs (Intel Xeon).", "ωB97X-D3(BJ) single points of a neutral and its cation, with the neutral's Hartree–Fock orbitals and G0W0 levels, in PySCF (8 atoms): 25 s on 4 vCPUs (Intel Xeon)."]}